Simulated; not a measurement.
{"formula": "Ti4NiGa3", "space_group": "Pmm2", "property": "a calculation that gave no result", "of": {"calculation": "magnetocrystalline anisotropy", "settings": {"functional": "r2SCAN", "self-consistent": false}}, "method": {"name": "magnetocrystalline anisotropy, for the crystal as relaxed in r²SCAN", "program": "dft"}, "caution": "The crystal's structure or ground state is in some doubt; see the notes after the results.", "structure": {"cell": {"a": 3.092, "b": 3.976, "c": 10}, "sites": [["Ti", "1a", 0, 0, 0], ["Ti", "1b", 0, 0.5, 0.3385], ["Ti", "1c", 0.5, 0, 0.5195], ["Ti", "1d", 0.5, 0.5, 0.8251], ["Ni", "1a", 0, 0, 0.7528], ["Ga", "1b", 0, 0.5, 0.6033], ["Ga", "1c", 0.5, 0, 0.251], ["Ga", "1d", 0.5, 0.5, 0.094]], "relaxed_in": "r²SCAN", "starting_structure": "a calculated one from the Alexandria database"}, "ground_state": {"method": "r²SCAN", "program": "dft", "energy_above_hull_meV_per_atom": 96, "magnetic_order": "ferromagnetic", "kind_of_order_is_decided_in_this_method": false}, "notes_on_the_results": {"notes": ["The anisotropy is not settled, since the spins' response to spin–orbit coupling could not be solved.", "The remaining notes are on the crystal's structure and ground state.", "The magnetic order is undecided, since the lowest states are too close to rank with confidence. DFT often gives a metal weak moments that the real one lacks, so this one's may not be real."]}, "run_times": {"this_calculation": ["r²SCAN single point with force-theorem magnetic anisotropy, stopped by an error (8 atoms, 288 k-points, spin-polarised): 99 s on 16 vCPUs (Intel Xeon)."]}}